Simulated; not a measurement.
{"formula": "CdSiSb2", "space_group": "I-42d", "property": "point defect", "of": {"defect": "Sb vacancy"}, "method": {"name": "HSE06 supercell at one k-point, with the atoms held where r²SCAN+rVV10 left them after a search in PBEsol, and corrected for its size", "program": "VASP 6.6.1, with our DFT code for the band gap and the permittivities, and pydefect 0.10.1 for the correction", "known_error": "Seven anion vacancies' levels were 0.5 eV from measured ones on average."}, "notes": ["Charges from +3 to −3 were calculated, in a supercell of 48 atoms whose images lie 11.6 Å apart. There, at one mean-value k-point, away from Γ, VASP relaxed 20 defect structures with PBEsol, and then, with r²SCAN+rVV10, the best at each charge that the defect held. A relaxation stops, often at its first step in the second functional, once it is predicted to gain under 4 meV more in the first or 8 meV in the second, and that gain is counted. One that runs out of steps may have up to 50 meV left. The size correction (after Kumagai and Oba) uses a static permittivity of 16.0.", "A shallow level's depth isn't the hybrid's own, since the model takes its mass and permittivity from the study in r²SCAN.", "The remaining notes are on the crystal's structure and ground state.", "Without spin–orbit coupling, a narrow gap in r²SCAN+rVV10 of a compound of Sb, Te, Hg or Tl can be too wide as well as too narrow.", "With spin–orbit coupling a gap in r²SCAN+rVV10 is usually too narrow, so it needn't be nearer the real one than the gap without."], "caution": "Some of these results are doubtful; see the notes after them.", "values": {"host_band_gap_eV": 0.94, "stable_charges": [0, -1], "further_charges_may_be_stable": true, "transition_levels": [{"charges": "0/-1", "above_valence_band_eV": 0.01, "below_conduction_band_eV": 0.93, "kind": "shallow acceptor"}]}, "structure": {"cell": {"a": 6.318, "c": 11.984}, "sites": [["Cd", "4a", 0, 0, 0], ["Si", "4b", 0, 0, 0.5], ["Sb", "8d", 0.2788, 0.25, 0.125]], "relaxed_in": "r²SCAN+rVV10", "starting_structure": "a calculated one from the Alexandria database"}, "ground_state": {"method": "r²SCAN+rVV10", "program": "our DFT code", "energy_above_hull_meV_per_atom": 79, "magnetic_order": "none"}, "notes_on_the_results": {"notes": ["VASP then ran HSE06 on four of the defect's structures and on the perfect cell, with the atoms held. Those are the states that were stable in r²SCAN or might become so, and the hybrid hasn't tested any other charge. The valence-band top is the perfect cell's highest level, moved by r²SCAN's step from its k-point to the true top, and the gap of 0.9 eV is HSE06's by our DFT code. These values leave out spin–orbit coupling, which narrows the ground state's gap by 0.14 eV.", "As the Fermi level rises through the gap, the defect's charge goes from 0 to −1. (0/−1) is shallow: no deeper state of its hole was found, and a hydrogen-like model with a calculated band mass of 0.24 free-electron masses binds it by roughly 0.013 eV. No positive state was found to be stable in the gap.", "Counting from the valence-band top, the study from r²SCAN+rVV10's energies, in the same gap, has (0/−1) shallow, about 0.013 eV from the valence-band top by a hydrogen-like model; (−1/−2) at 0.82 eV.", "At a charge of −1, one Cd atom nearby moves 3.0 Å, into the empty site, and then has 2 Si at 2.55 Å and 1 Cd at 3.27 Å.", "At a charge of −1 it has in effect become Cd on Sb's site beside a vacancy of Cd. No barrier to that change was calculated, so a plain vacancy may persist, with other levels. Only the nearest neighbours are listed, so longer bonds may be left out.", "The study in r²SCAN has these doubts, which the hybrid hasn't tested. With the Fermi level at the conduction-band bottom, Si on Sb's site and a distant vacancy of Si together cost 0.8 eV less, so there this vacancy may turn into such a pair."]}, "run_times": {"this_property": ["Our DFT code, r²SCAN single point, 2 runs (8 atoms): 6 s (36 k-points) and 9 s (200 k-points) on 4 vCPUs (AMD EPYC).", "Our DFT code, r²SCAN single point with band energies, 2 runs (8 atoms, 5×5×5 k-mesh): 9 s (bands at 3 k-points) and 19 s (bands at 61 k-points) on 4 vCPUs (AMD EPYC).", "Our DFT code, HSE06 single point with band energies (8 atoms, 75 k-points, bands at 2 k-points): 62 s on 16 vCPUs (AMD EPYC).", "Our DFT code, r²SCAN single point with band energies (8 atoms, 75 k-points, bands at 4 k-points): 15 s on 4 vCPUs (Intel Xeon).", "Our DFT code, r²SCAN DFPT Γ-point phonons, permittivity and Born charges with their ground state (8 atoms, 200 k-points, further k-points of its own for the field's response): 1.9 min on 16 vCPUs (Intel Xeon).", "pydefect, finite-size charge corrections, 25 runs: 2 to 3 s each on 4 vCPUs (AMD EPYC), summing to 61 s.", "Its runs, timed or not, include those on the perfect crystal, and the semilocal search for the defect's structures."]}}